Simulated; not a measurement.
{"formula": "Cs2PbO3", "space_group": "Cmcm", "property": "band gap under pressure", "method": {"name": "r²SCAN, from cells of slightly less and more volume with the shape and atoms relaxed, at 0 K", "program": "dft", "known_error": "In our tests of r²SCAN on nine mostly stiff crystals without moments, the gap's dE/d ln V was on average 1.0 eV from the measured one and its dE/dP 7 meV per GPa, though a soft crystal's error per GPa can be many times that."}, "notes": ["The slopes leave out spin–orbit coupling, which can change them.", "The remaining notes are on the crystal's structure and ground state.", "The gap in r²SCAN is typically 20 to 30% too narrow, by our tests."], "values": {"gap_slope_with_pressure_meV_per_GPa": 66.6, "gap_slope_with_log_volume_eV": -2.79, "least_direct_gap_slope_with_log_volume_eV": -2.93, "hydrostatic_bulk_modulus_GPa": 41.9}, "structure": {"cell": {"a": 11.377, "b": 7.846, "c": 6.087}, "sites": [["Cs", "8g", 0.1627, 0.146, 0.25], ["Pb", "4c", 0, 0.5888, 0.25], ["O", "4c", 0, 0.8489, 0.25], ["O", "8e", 0.3757, 0, 0]], "relaxed_in": "r²SCAN", "starting_structure": "a calculated one from the Materials Project"}, "ground_state": {"method": "r²SCAN", "program": "dft", "energy_above_hull_meV_per_atom": 0, "band_gap_eV": 2.05, "band_gap_with_spin_orbit_eV": 2.07, "magnetic_order": "none"}, "notes_on_the_results": {"notes": ["With 2% less and more volume (steps of 0.02 in ln V), and the shape and atoms relaxed, the pressure changes by +0.88 and −0.79 GPa, which is a bulk modulus of 41.9 GPa. Each 1% of volume changes a by 0.39%, b by 0.35% and c by 0.26%.", "The r²SCAN gap changes by +56 meV when squeezed and by −55 meV when stretched, so dE/d ln V is −2.79 eV and dE/dP is 66.6 meV per GPa.", "The least direct gap changes by +59 meV when squeezed and by −58 meV when stretched, so its dE/d ln V is −2.93 eV and its dE/dP is 70.0 meV per GPa.", "The remaining notes are on the crystal's structure and ground state.", "The crystal's relaxation began in space group Cmc2_1 with 12 atoms in the primitive cell, and ended within 0.03 Å of the higher symmetry of space group Cmcm."]}, "run_times": {"this_property": ["r²SCAN relaxation in a fixed cell, 6 runs (12 atoms, 144 k-points): from 10 s (1 step) to 19 s (5 steps) on 16 vCPUs (AMD EPYC), summing to 86 s.", "r²SCAN single point with band energies, 3 runs (12 atoms, 36 k-points, bands at 40 k-points): 18 to 19 s each on 4 vCPUs (AMD EPYC), summing to 55 s.", "Together these used 27 vCPU-minutes."]}}